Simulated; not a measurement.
{"formula": "Au7Zn2", "space_group": "P-3m1", "property": "electric field gradients and quadrupole couplings", "method": {"name": "r²SCAN", "program": "dft", "known_error": "These runs use's own PAW data, which differ from the ground state's."}, "notes": ["The gradients are for atoms at rest. Vzz is the tensor's principal value of largest size. A coupling is the size of eQVzz/h, for the isotope's tabulated quadrupole moment Q (Stone, IAEA, INDC(NDS)-0833, 2021). A site's number counts its element's sites in the structure's order.", "Spin–orbit coupling is left out, which can move the gradients at and beside Au. In our tests it moved some heavy elements' by next to nothing, and Bi's in Bi₂Se₃ by over half."], "caution": "Some of these results are doubtful; see the notes after them.", "structure": {"cell": {"a": 4.558, "c": 8.42}, "sites": [["Au", "1a", 0, 0, 0], ["Au", "2c", 0, 0, 0.3309], ["Au", "2d", "1/3", "2/3", 0.1868], ["Au", "2d", "1/3", "2/3", 0.5514], ["Zn", "2d", "1/3", "2/3", 0.8705]], "relaxed_in": "r²SCAN", "starting_structure": "a calculated one from the Alexandria database"}, "values": {"sites": {"Au1": {"Vzz_1e21_V_per_m2": -13.6, "asymmetry": 0.0, "Vzz_axis": "along c (towards a neighbouring Au)", "isotope": "197Au", "quadrupole_coupling_size_MHz": 180, "highest_NQR_line_MHz": 90.2}, "Au2": {"Vzz_1e21_V_per_m2": -6.13, "asymmetry": 0.0, "Vzz_axis": "along c (towards a neighbouring Au)", "isotope": "197Au", "quadrupole_coupling_size_MHz": 81.1, "highest_NQR_line_MHz": 40.5}, "Au3": {"Vzz_1e21_V_per_m2": 5.34, "asymmetry": 0.0, "Vzz_axis": "along c (towards a neighbouring Zn)", "isotope": "197Au", "quadrupole_coupling_size_MHz": 70.6, "highest_NQR_line_MHz": 35.3}, "Au4": {"Vzz_1e21_V_per_m2": 10.6, "asymmetry": 0.0, "Vzz_axis": "along c (towards a neighbouring Zn)", "isotope": "197Au", "quadrupole_coupling_size_MHz": 141, "highest_NQR_line_MHz": 70.4}, "Zn": {"Vzz_1e21_V_per_m2": null}}}, "ground_state": {"method": "r²SCAN", "program": "dft", "energy_above_hull_meV_per_atom": 39, "magnetic_order": "none"}, "notes_on_the_results": {"notes": ["In 10²¹ V/m², Vzz comes out as +0.03 (asymmetry 0.00) at Zn. That isn't given as a value, since it changes much with the k-points.", "At Au2, a coarser mesh of k-points changes the gradient by 5%.", "At Au3, a coarser mesh of k-points changes the gradient by 12%.", "By Löwdin's projections in the DFT code, Au1's d orbitals hold 9.79 electrons, and dxy + dx²−y² − (dxz + dyz)/2 − dz² is +0.02, with z along the axis of Vzz; Au2's d orbitals hold 9.77 electrons, and dxy + dx²−y² − (dxz + dyz)/2 − dz² is +0.01, with z along the axis of Vzz; Au4's d orbitals hold 9.78 electrons, and dxy + dx²−y² − (dxz + dyz)/2 − dz² is −0.01, with z along the axis of Vzz. These counts move charge from anions to cations, so they compare only between sites with like neighbours, and to about 0.03 electron. A positive imbalance makes Vzz more positive, but uneven p orbitals, which aren't counted, often outweigh it.", "The gradient at Au1, Au2, Au3 and Au4 is less sure than the known error says. Those of linear gold(I) were 11 to 38% too small, and those of square-planar gold(III) up to 1.9 mm/s off, most of all where the measured one is near zero."]}, "run_times": {"this_property": ["r²SCAN single point with electric field gradients (9 atoms, 3,087 k-points): 2.3 min on 4 vCPUs (Intel Xeon).", "r²SCAN single point with electric field gradients on a coarser k-mesh as a check (9 atoms, 1,536 k-points): 80 s on 4 vCPUs (Intel Xeon).", "r²SCAN single point (9 atoms, 726 k-points): 33 s on 4 vCPUs (AMD EPYC).", "Together these used 17 vCPU-minutes."]}}